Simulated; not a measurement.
{"formula": "FeSbO2Br", "space_group": "P2_1", "property": "magnetic ground state among collinear orders", "method": {"name": "r²SCAN+U+rVV10 (U = 2.5 eV on Fe)", "program": "dft", "known_error": "On oxides and halides with a U in our tests, it told rightly whether a magnet has a net moment or is an antiferromagnet in 158 of 184, missed measured ordered moments by 0.3 μB on average, and gave an order to 10 of 11 that really have none. Its competing phases and elements may have used any of our builds. Put on one zero, their energies agreed within 0.13 meV per atom in nine of ten, but about one magnetic run in fifty ended in another state."}, "notes": ["The moments are spins alone, and a site's is that within a sphere whose radius is about 0.4 of its atom's shortest bond.", "A label such as O1 counts that element's sites, in the structure's order.", "The values with spin–orbit coupling rest on a further run, with no atom moved and the spins started along c. All the others leave it out.", "In our tests on oxides, the gap in r²SCAN with a U missed measured ones by 0.5 eV on average, and was about as often too wide as too narrow.", "With a U, an order of the d orbitals can distort a crystal far more than it really does."], "caution": "Some of these results are doubtful; see the notes after them.", "values": {"magnetic_order": "antiferromagnetic", "kind_of_order_is_decided_in_this_method": true, "net_moment_μB_per_formula_unit": 0.0, "site_moments_μB": {"Fe": [3.43, -3.43], "O1": [0.03, -0.03]}, "with_spin_orbit": {"sizes_of_spin_moments_μB": {"Fe": 3.43}}, "without_it_on_the_same_k_points": {"sizes_of_spin_moments_μB": {"Fe": 3.43}}, "list_of_orders": [{"order": "the ground state's order (spins opposed in half of the Fe–Fe pairs at 3.14 Å, all at 3.82 Å, half at 4.46 Å, none at 6.12 Å and half at 6.53 Å)", "energy_meV_per_magnetic_atom": -5.2}, {"order": "spins opposed in half of the Fe–Fe pairs at 3.14 Å, all at 3.82 Å, half at 4.46 Å, all at 6.12 Å and half at 6.53 Å", "energy_meV_per_magnetic_atom": -3.8}, {"order": "spins opposed in none of the Fe–Fe pairs at 3.14 Å, none at 3.82 Å, all at 4.46 Å, all at 6.12 Å and none at 6.53 Å", "energy_meV_per_magnetic_atom": -3.7}, {"order": "spins opposed in none of the Fe–Fe pairs at 3.14 Å, none at 3.82 Å, all at 4.46 Å, all at 6.12 Å and all at 6.53 Å", "energy_meV_per_magnetic_atom": -3.6}, {"order": "parallel spins", "energy_meV_per_magnetic_atom": 0}, {"order": "spins opposed in all of the Fe–Fe pairs at 3.14 Å, none at 3.82 Å, all at 4.46 Å, none at 6.12 Å and none at 6.53 Å", "energy_meV_per_magnetic_atom": 6.0}]}, "structure": {"cell": {"a": 6.112, "b": 3.835, "c": 7.529, "beta": 103.96}, "sites": [["Fe", "2a", 0.1582, 0, 0.4225], ["Sb", "2a", 0.1745, 0.9942, 0.8998], ["O", "2a", 0.0202, 0.4911, 0.3604], ["O", "2a", 0.0196, 0.4938, 0.8974], ["Br", "2a", 0.4622, 0.4882, 0.6834]], "relaxed_in": "r²SCAN+U+rVV10 (U = 2.5 eV on Fe)", "starting_structure": "a calculated one from the Alexandria database"}, "ground_state": {"method": "r²SCAN+U+rVV10", "program": "dft", "energy_above_hull_meV_per_atom": 50}, "notes_on_the_results": {"notes": ["By their coarse meshes of k-points, the list's energies can be several meV off.", "The crystal's structure is within 0.1 Å of space group P2_1/m.", "The crystal's relaxation began in space group P2_1/m with 10 atoms in the primitive cell, and didn't keep that symmetry.", "Spins are opposed in half of the Fe–Fe pairs at 3.14 Å and in all at 3.84 Å. The spins form alternating (0 1 −2) layers, 2.6 Å apart.", "This is the lowest state found from 16 collinear starts. The list's distances and energies, per Fe, are from rougher runs with fewer k-points, on the structure relaxed from parallel spins. With the two compared states relaxed and with the full k-points, this state lies 5.7 meV per Fe below parallel spins. The list leaves out further states, from −0.5 up.", "The electrons with a U may settle in several states, and this is the lowest that a search found in this cell. The orbitals with a U have less symmetry than the starting structure, and the atoms were free to follow. A run that starts from free atoms' orbitals, with high parallel spins, ends instead in another insulating state. That lies 8 meV per atom above the lowest state that a search of the orbitals finds, with both on a starting guess that a learned potential had relaxed and DFT hadn't."]}}